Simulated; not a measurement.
{"series": "a molecule that passivates one dangling bond and frees an H atom (at H120, a dangling bond on Si, backed by three Si) in a stack of Si₂N₂O on Si(001), by the molecule", "what_changes": "the molecule", "about": "These values are gathered from the members' own records, and the series may have further members that aren't given here. A pair of members is compared in the methods that have both. The methods disagree on it if two put it in opposite orders, each by more than any stated margin, and it's otherwise too close to tell if one is within that margin. Signs are counted likewise. A percentage is null where the mean size is within the margin. Agreement between methods doesn't show that they're right.", "quantities": [{"quantity": "the barrier from the start, in eV", "methods_and_checks": ["Plane-wave PAW DFT, with waves that fade out about a cutoff of 510 eV and end at 561, the one k-point (¼, ¼, ¼) and 0.01 eV of Gaussian smearing. A learned potential proposed each route, and r²SCAN and HSE06 each relaxed its ends and its elastic band, unless a member's note says otherwise. The other hybrids are single points on HSE06's path, and the other functionals on r²SCAN's. Each member has its own lowest route, so the partner atoms can differ, as well as what the series changes. A route has a start and an end. Each is this route's own local minimum, with the reactants or the products side by side, and their lowest form can lie well under it. A site alone was relaxed once from the clean stack's structure, with no search for lower forms. Against 10 measured activation energies of H₂'s reaction with dangling bonds and of the H's loss, with zero-point terms, HSE06 was 0.35 eV off on average (16% of their size). That missed our marks, but beat predicting no change between like cases. The others' mean misses were: HISS 0.36 eV (17%), r²SCAN 0.39 eV (18%). At the Si and Ge of a channel, its barriers counted from H₂ in the gas were on average 0.33 eV too low (21%), and its energies to free an H atom 0.48 eV too high (18%). Some of the measured barriers count from H₂ dissolved in the oxide, which could move that first error by 0.1 eV (6%) either way. Those are all in Si, SiGe, SiC or SiO₂, and no other material's, passivant's or step's energy was checked."], "members": [{"member": "HF", "note": "In HSE06 and r²SCAN the H that is given off ends bonded to Si2, and not as a free atom. In HSE06 the program warned that an end may lie above its minimum, which would make the barrier from it too low."}, {"member": "H₂", "note": "In HSE06 and r²SCAN the H that is given off ends bonded to Si2, and not as a free atom. In HSE06 and r²SCAN the program warned that an end may lie above its minimum, which would make the barrier from it too low. In HSE06 the path dips at least 0.06 eV under its end on that side of the top, so the barrier from that dip is higher. In r²SCAN the path dips at least 0.09 eV under its end on that side of the top, so the barrier from that dip is higher.", "HSE06": 0.82, "HISS": 0.88, "LC-ωPBE": 0.82, "r²SCAN": 0.8, "r²SCAN+rVV10": 0.79, "RPBE": 0.81}]}, {"quantity": "the reverse barrier, in eV", "methods_and_checks": ["Plane-wave PAW DFT, with waves that fade out about a cutoff of 510 eV and end at 561, the one k-point (¼, ¼, ¼) and 0.01 eV of Gaussian smearing. A learned potential proposed each route, and r²SCAN and HSE06 each relaxed its ends and its elastic band, unless a member's note says otherwise. The other hybrids are single points on HSE06's path, and the other functionals on r²SCAN's. Each member has its own lowest route, so the partner atoms can differ, as well as what the series changes. A route has a start and an end. Each is this route's own local minimum, with the reactants or the products side by side, and their lowest form can lie well under it. A site alone was relaxed once from the clean stack's structure, with no search for lower forms. Against 10 measured activation energies of H₂'s reaction with dangling bonds and of the H's loss, with zero-point terms, HSE06 was 0.35 eV off on average (16% of their size). That missed our marks, but beat predicting no change between like cases. The others' mean misses were: HISS 0.36 eV (17%), r²SCAN 0.39 eV (18%). At the Si and Ge of a channel, its barriers counted from H₂ in the gas were on average 0.33 eV too low (21%), and its energies to free an H atom 0.48 eV too high (18%). Some of the measured barriers count from H₂ dissolved in the oxide, which could move that first error by 0.1 eV (6%) either way. Those are all in Si, SiGe, SiC or SiO₂, and no other material's, passivant's or step's energy was checked."], "members": [{"member": "HF", "note": "In HSE06 and r²SCAN the H that is given off ends bonded to Si2, and not as a free atom. In HSE06 the program warned that an end may lie above its minimum, which would make the barrier from it too low.", "HSE06": 1.52, "HISS": 1.75, "LC-ωPBE": 1.77, "r²SCAN": 1.62, "r²SCAN+rVV10": 1.63, "RPBE": 1.32}, {"member": "H₂", "note": "In HSE06 and r²SCAN the H that is given off ends bonded to Si2, and not as a free atom. In HSE06 and r²SCAN the program warned that an end may lie above its minimum, which would make the barrier from it too low. In HSE06 the path dips at least 0.06 eV under its end on that side of the top, so the barrier from that dip is higher. In r²SCAN the path dips at least 0.09 eV under its end on that side of the top, so the barrier from that dip is higher.", "HSE06": 0.9, "LC-ωPBE": 0.84, "r²SCAN": 0.87, "r²SCAN+rVV10": 0.85}, {"member": "H₂O", "note": "In HSE06 and r²SCAN the step between the relaxed ends differs from its name, as Si8–Si16 also breaks and Si8–O245 is bonded at both ends. In HSE06 and r²SCAN the H that is given off ends bonded to Si8, and not as a free atom.", "HSE06": 1.29, "HISS": 1.58, "LC-ωPBE": 1.59, "r²SCAN": 1.24, "r²SCAN+rVV10": 1.22, "RPBE": 1.02}]}, {"quantity": "the reaction energy, in eV", "methods_and_checks": ["Plane-wave PAW DFT, with waves that fade out about a cutoff of 510 eV and end at 561, the one k-point (¼, ¼, ¼) and 0.01 eV of Gaussian smearing. A learned potential proposed each route, and r²SCAN and HSE06 each relaxed its ends and its elastic band, unless a member's note says otherwise. The other hybrids are single points on HSE06's path, and the other functionals on r²SCAN's. Each member has its own lowest route, so the partner atoms can differ, as well as what the series changes. A route has a start and an end. Each is this route's own local minimum, with the reactants or the products side by side, and their lowest form can lie well under it. A site alone was relaxed once from the clean stack's structure, with no search for lower forms. Against 10 measured activation energies of H₂'s reaction with dangling bonds and of the H's loss, with zero-point terms, HSE06 was 0.35 eV off on average (16% of their size). That missed our marks, but beat predicting no change between like cases. The others' mean misses were: HISS 0.36 eV (17%), r²SCAN 0.39 eV (18%). At the Si and Ge of a channel, its barriers counted from H₂ in the gas were on average 0.33 eV too low (21%), and its energies to free an H atom 0.48 eV too high (18%). Some of the measured barriers count from H₂ dissolved in the oxide, which could move that first error by 0.1 eV (6%) either way. Those are all in Si, SiGe, SiC or SiO₂, and no other material's, passivant's or step's energy was checked."], "members": [{"member": "HF", "note": "In HSE06 and r²SCAN the H that is given off ends bonded to Si2, and not as a free atom. In HSE06 the program warned that an end may lie above its minimum, which would make the barrier from it too low.", "HSE06": -0.45, "HISS": -0.56, "LC-ωPBE": -0.58, "r²SCAN": -0.58, "r²SCAN+rVV10": -0.58, "RPBE": -0.41}, {"member": "H₂", "note": "In HSE06 and r²SCAN the H that is given off ends bonded to Si2, and not as a free atom. In HSE06 and r²SCAN the program warned that an end may lie above its minimum, which would make the barrier from it too low. In HSE06 the path dips at least 0.06 eV under its end on that side of the top, so the barrier from that dip is higher. In r²SCAN the path dips at least 0.09 eV under its end on that side of the top, so the barrier from that dip is higher.", "HSE06": -0.08, "HISS": -0.02, "LC-ωPBE": -0.02, "r²SCAN": -0.07, "r²SCAN+rVV10": -0.06, "RPBE": -0.1}], "agreement": {"margin": 0.05, "all methods": {"on_each_member's_sign": {"agree": 1, "disagree": 0, "too_close_to_tell": 1}, "on_each_pair's_order": {"agree": 1, "disagree": 0}}, "HISS against HSE06": {"on_each_member's_sign": {"agree": 1, "disagree": 0, "too_close_to_tell": 1}, "on_each_pair's_order": {"agree": 1, "disagree": 0}, "mean_difference": -0.025, "mean_absolute_difference_as_percent_of_the_mean_size": 32.1, "mean_absolute_difference_in_changes_between_members_as_percent_of_their_mean_size": 45.9}, "LC-ωPBE against HSE06": {"on_each_member's_sign": {"agree": 1, "disagree": 0, "too_close_to_tell": 1}, "on_each_pair's_order": {"agree": 1, "disagree": 0}, "mean_difference": -0.035, "mean_absolute_difference_as_percent_of_the_mean_size": 35.8, "mean_absolute_difference_in_changes_between_members_as_percent_of_their_mean_size": 51.4}, "r²SCAN against HSE06": {"on_each_member's_sign": {"agree": 2, "disagree": 0}, "on_each_pair's_order": {"agree": 1, "disagree": 0}, "mean_difference": -0.06, "mean_absolute_difference_as_percent_of_the_mean_size": 26.4, "mean_absolute_difference_in_changes_between_members_as_percent_of_their_mean_size": 37.8}, "r²SCAN+rVV10 against HSE06": {"on_each_member's_sign": {"agree": 2, "disagree": 0}, "on_each_pair's_order": {"agree": 1, "disagree": 0}, "mean_difference": -0.055, "mean_absolute_difference_as_percent_of_the_mean_size": 28.3, "mean_absolute_difference_in_changes_between_members_as_percent_of_their_mean_size": 40.5}, "RPBE against HSE06": {"on_each_member's_sign": {"agree": 2, "disagree": 0}, "on_each_pair's_order": {"agree": 1, "disagree": 0}, "mean_difference": 0.01, "mean_absolute_difference_as_percent_of_the_mean_size": 11.3, "mean_absolute_difference_in_changes_between_members_as_percent_of_their_mean_size": 16.2}}}, {"quantity": "the top's height over the separated reactants, with the site neutral, any molecule in the gas and any carrier at the band edge of Si, in eV", "methods_and_checks": ["Plane-wave PAW DFT, with waves that fade out about a cutoff of 510 eV and end at 561, the one k-point (¼, ¼, ¼) and 0.01 eV of Gaussian smearing. A learned potential proposed each route, and r²SCAN and HSE06 each relaxed its ends and its elastic band, unless a member's note says otherwise. The other hybrids are single points on HSE06's path, and the other functionals on r²SCAN's. Each member has its own lowest route, so the partner atoms can differ, as well as what the series changes. A route has a start and an end. Each is this route's own local minimum, with the reactants or the products side by side, and their lowest form can lie well under it. A site alone was relaxed once from the clean stack's structure, with no search for lower forms. Against 10 measured activation energies of H₂'s reaction with dangling bonds and of the H's loss, with zero-point terms, HSE06 was 0.35 eV off on average (16% of their size). That missed our marks, but beat predicting no change between like cases. The others' mean misses were: HISS 0.36 eV (17%), r²SCAN 0.39 eV (18%). At the Si and Ge of a channel, its barriers counted from H₂ in the gas were on average 0.33 eV too low (21%), and its energies to free an H atom 0.48 eV too high (18%). Some of the measured barriers count from H₂ dissolved in the oxide, which could move that first error by 0.1 eV (6%) either way. Those are all in Si, SiGe, SiC or SiO₂, and no other material's, passivant's or step's energy was checked."], "members": [{"member": "HF", "note": "In HSE06 and r²SCAN the H that is given off ends bonded to Si2, and not as a free atom. In HSE06 the program warned that an end may lie above its minimum, which would make the barrier from it too low."}, {"member": "H₂", "note": "In HSE06 and r²SCAN the H that is given off ends bonded to Si2, and not as a free atom. In HSE06 and r²SCAN the program warned that an end may lie above its minimum, which would make the barrier from it too low. In HSE06 the path dips at least 0.06 eV under its end on that side of the top, so the barrier from that dip is higher. In r²SCAN the path dips at least 0.09 eV under its end on that side of the top, so the barrier from that dip is higher.", "HSE06": 1.46, "HISS": 1.47, "LC-ωPBE": 1.44, "r²SCAN": 1.39, "r²SCAN+rVV10": 1.28, "RPBE": 1.74}, {"member": "H₂O", "note": "In HSE06 and r²SCAN the step between the relaxed ends differs from its name, as Si8–Si16 also breaks and Si8–O245 is bonded at both ends. In HSE06 and r²SCAN the H that is given off ends bonded to Si8, and not as a free atom.", "HSE06": 1.46, "HISS": 1.6, "LC-ωPBE": 1.58, "r²SCAN": 1.13, "r²SCAN+rVV10": 0.9, "RPBE": 1.77}]}, {"quantity": "the reaction energy between the separated reactants and products, in eV", "methods_and_checks": ["Plane-wave PAW DFT, with waves that fade out about a cutoff of 510 eV and end at 561, the one k-point (¼, ¼, ¼) and 0.01 eV of Gaussian smearing. A learned potential proposed each route, and r²SCAN and HSE06 each relaxed its ends and its elastic band, unless a member's note says otherwise. The other hybrids are single points on HSE06's path, and the other functionals on r²SCAN's. Each member has its own lowest route, so the partner atoms can differ, as well as what the series changes. A route has a start and an end. Each is this route's own local minimum, with the reactants or the products side by side, and their lowest form can lie well under it. A site alone was relaxed once from the clean stack's structure, with no search for lower forms. Against 10 measured activation energies of H₂'s reaction with dangling bonds and of the H's loss, with zero-point terms, HSE06 was 0.35 eV off on average (16% of their size). That missed our marks, but beat predicting no change between like cases. The others' mean misses were: HISS 0.36 eV (17%), r²SCAN 0.39 eV (18%). At the Si and Ge of a channel, its barriers counted from H₂ in the gas were on average 0.33 eV too low (21%), and its energies to free an H atom 0.48 eV too high (18%). Some of the measured barriers count from H₂ dissolved in the oxide, which could move that first error by 0.1 eV (6%) either way. Those are all in Si, SiGe, SiC or SiO₂, and no other material's, passivant's or step's energy was checked."], "members": [{"member": "HF", "note": "In HSE06 and r²SCAN the H that is given off ends bonded to Si2, and not as a free atom. In HSE06 the program warned that an end may lie above its minimum, which would make the barrier from it too low.", "HSE06": 0.61, "HISS": 0.48, "LC-ωPBE": 0.43, "r²SCAN": 0.5, "r²SCAN+rVV10": 0.41, "RPBE": 0.96}, {"member": "H₂", "note": "In HSE06 and r²SCAN the H that is given off ends bonded to Si2, and not as a free atom. In HSE06 and r²SCAN the program warned that an end may lie above its minimum, which would make the barrier from it too low. In HSE06 the path dips at least 0.06 eV under its end on that side of the top, so the barrier from that dip is higher. In r²SCAN the path dips at least 0.09 eV under its end on that side of the top, so the barrier from that dip is higher.", "HSE06": 1.24, "HISS": 1.16, "LC-ωPBE": 1.09, "r²SCAN": 1.36, "r²SCAN+rVV10": 1.33, "RPBE": 1.51}], "agreement": {"margin": 0.05, "all methods": {"on_each_member's_sign": {"agree": 2, "disagree": 0}, "on_each_pair's_order": {"agree": 1, "disagree": 0}}, "HISS against HSE06": {"on_each_member's_sign": {"agree": 2, "disagree": 0}, "on_each_pair's_order": {"agree": 1, "disagree": 0}, "mean_difference": -0.105, "mean_absolute_difference_as_percent_of_the_mean_size": 11.4, "mean_absolute_difference_in_changes_between_members_as_percent_of_their_mean_size": 7.9}, "LC-ωPBE against HSE06": {"on_each_member's_sign": {"agree": 2, "disagree": 0}, "on_each_pair's_order": {"agree": 1, "disagree": 0}, "mean_difference": -0.165, "mean_absolute_difference_as_percent_of_the_mean_size": 17.8, "mean_absolute_difference_in_changes_between_members_as_percent_of_their_mean_size": 4.8}, "r²SCAN against HSE06": {"on_each_member's_sign": {"agree": 2, "disagree": 0}, "on_each_pair's_order": {"agree": 1, "disagree": 0}, "mean_difference": 0.005, "mean_absolute_difference_as_percent_of_the_mean_size": 12.4, "mean_absolute_difference_in_changes_between_members_as_percent_of_their_mean_size": 36.5}, "r²SCAN+rVV10 against HSE06": {"on_each_member's_sign": {"agree": 2, "disagree": 0}, "on_each_pair's_order": {"agree": 1, "disagree": 0}, "mean_difference": -0.055, "mean_absolute_difference_as_percent_of_the_mean_size": 15.7, "mean_absolute_difference_in_changes_between_members_as_percent_of_their_mean_size": 46.0}, "RPBE against HSE06": {"on_each_member's_sign": {"agree": 2, "disagree": 0}, "on_each_pair's_order": {"agree": 1, "disagree": 0}, "mean_difference": 0.31, "mean_absolute_difference_as_percent_of_the_mean_size": 33.5, "mean_absolute_difference_in_changes_between_members_as_percent_of_their_mean_size": 12.7}}}]}